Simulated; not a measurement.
{"formula": "Sn5F12", "space_group": "P2_1/c", "property": "relaxed structure and formation energy", "method": {"name": "r²SCAN", "program": "dft", "known_error": "On oxides and halides in our tests, it missed measured formation enthalpies by 0.07 eV per atom and volumes by 1% on average. Its competing phases and elements may have used any of our builds. Put on one zero, their energies agreed within 0.13 meV per atom in nine of ten, but about one magnetic run in fifty ended in another state."}, "notes": ["The values with spin–orbit coupling rest on a further run, with no atom moved. All the others leave it out.", "The hull is built from a list of measured and predicted phases of these elements, in the same method. Most of those were relaxed by a learned potential and then loosely by DFT, which in a few left the potential's cell as it was.", "A label such as Sn1 counts that element's sites, in the structure's order.", "The formation energy is relative to grey Sn and F₂ molecules.", "Our list of phases has no other structure of this formula, so none was compared.", "The gap of a halide in r²SCAN is typically 25 to 35% too narrow, by our tests."], "structure": {"cell": {"a": 8.947, "b": 7.901, "c": 8.061, "beta": 95.1}, "sites": [["Sn", "2a", 0, 0, 0], ["Sn", "4e", 0.2017, 0.0561, 0.5977], ["Sn", "4e", 0.4096, 0.6285, 0.6722], ["F", "4e", 0.0613, 0.1352, 0.1958], ["F", "4e", 0.1407, 0.6805, 0.5892], ["F", "4e", 0.1709, 0.0984, 0.8884], ["F", "4e", 0.3384, 0.555, 0.8995], ["F", "4e", 0.3546, 0.6175, 0.2352], ["F", "4e", 0.3892, 0.2109, 0.6612]], "relaxed_in": "r²SCAN", "before_relaxation": {"source": "a guess, made by putting other elements into another crystal's structure, and relaxing or resizing it with learned potentials", "space_group": "P2_1/c", "cell": {"a": 8.953, "b": 8.044, "c": 8.399, "beta": 94}, "sites": [["Sn", "2a", 0, 0, 0], ["Sn", "4e", 0.201, 0.0378, 0.6076], ["Sn", "4e", 0.4124, 0.616, 0.6842], ["F", "4e", 0.0586, 0.1671, 0.1614], ["F", "4e", 0.1411, 0.659, 0.6136], ["F", "4e", 0.1718, 0.076, 0.8781], ["F", "4e", 0.3361, 0.5578, 0.9045], ["F", "4e", 0.3628, 0.6291, 0.2319], ["F", "4e", 0.3845, 0.1959, 0.6641]]}}, "values": {"formation_energy_eV_per_atom": -2.507, "energy_above_hull_meV_per_atom": 8, "cohesive_energy_eV_per_atom": 4.09, "band_gap_eV": 3.9, "gap_is_direct": false, "least_direct_gap_eV": 3.96, "density_g_per_cm3": 4.81, "volume_Å3_per_atom": 16.7, "magnetic_order": "none", "formation_energy_with_spin_orbit_eV_per_atom": -2.497, "band_gap_with_spin_orbit_eV": 3.89, "least_direct_gap_with_spin_orbit_eV": 3.94, "dimensions_of_bonding": 3, "is_polar": false, "nearest_neighbours_Å": {"Sn–F": 1.94}, "neighbours": {"Sn1": "6 F (2 at 1.94, 2 at 1.99 and 2 at 2.00 Å) [SnF₆ octahedron]", "Sn2 and Sn3": "4 F at 2.08 to 2.47 Å [SnF₄, all to one side, with angles of 71 to 149°; 1 more F at 2.89 to 2.92 Å]", "F1": "1 Sn at 1.94 Å", "F2 and F3": "2 Sn (1 at 1.99 to 2.00 and 1 at 2.41 to 2.47 Å) (123° apart)", "F4": "2 Sn at 2.08 and 2.27 Å (163° apart)", "F5 and F6": "2 Sn at 2.10 to 2.24 Å (124 to 128° apart)"}, "shortest_distances_of_other_pairs_Å": {"Sn–Sn": 3.84}, "lowest_mixture_of_other_formulas": [{"formula": "Sn7F16", "space_group": "C2/c", "share_of_atoms": 0.676, "formation_energy_eV_per_atom": -2.487, "structure_is_by_analogy": true}, {"formula": "Sn3F8", "space_group": "P2_1/c", "share_of_atoms": 0.324, "formation_energy_eV_per_atom": -2.574, "structure_is_from": "the Materials Project"}], "energy_above_that_mixture_meV_per_atom": 8}, "notes_on_the_results": {"notes": ["DFT reaches this structure both by itself and after a learned potential has taken the relaxation's first steps. No distortion of lower symmetry was looked for, except any that an order of spins or orbitals brings, so the crystal may be unstable against one.", "Through its 6 F, Sn1 shares corners with 4 Sn (Sn–F–Sn 123°). Through their 4 F, Sn2 and Sn3 each share corners with 4 Sn (Sn–F–Sn 123 to 163°).", "The relaxed crystal is itself among the listed phases, one built by analogy with a form of Ge₅F₁₂.", "No moments survive from a start with parallel spins.", "The band gap is indirect, from a point near k = (0.44, 0.04, −0.5) to a point near k = (0.24, 0.44, −0.47). The least direct gap lies at the zone-boundary point k = (0.5, 0.5, −0.5). Here k is in the reciprocal axes of the conventional cell."]}, "run_times": {"relaxation_and_ground_state": ["The learned potential PET-MAD, first guess at the structure, which DFT may not use (34 atoms): 15 s on 4 vCPUs (AMD EPYC).", "r²SCAN single point, 3 runs (34 atoms): from 11 s (3×3×3 k-mesh, spin-polarised) to 19 s (72 k-points) on 16 vCPUs (AMD EPYC), summing to 42 s.", "r²SCAN single point (34 atoms, 12 k-points): 18 s on 4 vCPUs (AMD EPYC).", "r²SCAN relaxation, 2 runs (34 atoms): 20 s (12 k-points, 11 steps) and 33 s (3×3×3 k-mesh, 13 steps) on 16 vCPUs (AMD EPYC).", "r²SCAN single point with band energies, 5 runs (34 atoms, 3×3×3 k-mesh): from 7 s (bands at 8 k-points) to 29 s (bands at 56 k-points) on 16 vCPUs (AMD EPYC), summing to 92 s.", "r²SCAN+SOC single point with band energies (34 atoms, 12 k-points, bands at 16 k-points): 31 s on 16 vCPUs (AMD EPYC).", "Together these used 60 vCPU-minutes."]}}